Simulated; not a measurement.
{"formula": "Sc8MgHf2", "space_group": "C2/m", "property": "electric field gradients and quadrupole couplings", "method": {"name": "r²SCAN", "program": "dft", "known_error": "In our tests on 74 crystals, none a known magnet or with a U, 83 quadrupole couplings lay typically 10% from the measured ones, but small ones can be far off, and in four salts with nearly degenerate d orbitals Fe's Mössbauer splittings were mostly 1.6 to 3 times too large."}, "notes": ["The gradients are for atoms at rest. Vzz is the tensor's principal value of largest size. A coupling is the size of eQVzz/h, for the isotope's tabulated quadrupole moment Q (Stone, IAEA, INDC(NDS)-0833, 2021). A site's number counts its element's sites in the structure's order.", "Spin–orbit coupling is left out, which can move the gradients at and beside Hf. In our tests it moved some heavy elements' by next to nothing, and Bi's in Bi₂Se₃ by over half.", "The gradients are those of the magnetic state, whose order, uneven filling of the orbitals or slight distortion can give a site a gradient or an asymmetry that the structure's symmetry forbids. Where it makes a site's atoms differ, the largest is given. An NQR line leaves out the hyperfine field of that order, which would split it.", "The remaining notes are on the crystal's structure and ground state.", "r²SCAN can give a metal moments that are too large, or that the real one lacks, and can choose the wrong order."], "caution": "Some of these results are doubtful; see the notes after them.", "structure": {"cell": {"a": 16.768, "b": 4.511, "c": 7.313, "beta": 105.39}, "sites": [["Sc", "4i", 0.0971, 0, 0.4545], ["Sc", "4i", 0.1846, 0, 0.9098], ["Sc", "4i", 0.3575, 0, 0.8074], ["Sc", "4i", 0.4526, 0, 0.2803], ["Mg", "2a", 0, 0, 0], ["Hf", "4i", 0.2742, 0, 0.3729]], "relaxed_in": "r²SCAN", "starting_structure": "a calculated one from the Alexandria database"}, "values": {"sites": {"Sc1": {"Vzz_1e21_V_per_m2": -1.49, "asymmetry": 0.82, "Vzz_axis": "along its bonds to Hf and Sc", "isotope": "45Sc", "quadrupole_coupling_size_MHz": 7.95, "highest_NQR_line_MHz": 1.58}, "Sc2": {"Vzz_1e21_V_per_m2": -1.62, "asymmetry": 0.91, "Vzz_axis": "at 65° to its shortest bond (to Sc)", "isotope": "45Sc", "quadrupole_coupling_size_MHz": 8.6, "highest_NQR_line_MHz": 1.68}, "Sc3": {"Vzz_1e21_V_per_m2": 0.77, "asymmetry": 0.96, "Vzz_axis": "at 69° to its shortest bond (to Hf)", "isotope": "45Sc", "quadrupole_coupling_size_MHz": 4.08, "highest_NQR_line_MHz": 0.787}, "Sc4": {"Vzz_1e21_V_per_m2": -1.26, "asymmetry": 0.31, "Vzz_axis": "along its bonds to Hf and Sc", "isotope": "45Sc", "quadrupole_coupling_size_MHz": 6.7, "highest_NQR_line_MHz": 1.42}, "Mg": {"Vzz_1e21_V_per_m2": 0.15, "asymmetry": 0.72, "isotope": "25Mg", "quadrupole_coupling_size_MHz": 0.728, "highest_NQR_line_MHz": 0.202}, "Hf": {"Vzz_1e21_V_per_m2": 6.5, "asymmetry": 0.82, "isotope": "177Hf", "quadrupole_coupling_size_MHz": 530, "highest_NQR_line_MHz": 105}}}, "ground_state": {"method": "r²SCAN", "program": "dft", "energy_above_hull_meV_per_atom": 70, "magnetic_order": "antiferromagnetic"}, "notes_on_the_results": {"notes": ["At Mg and Hf, a coarser mesh of k-points may change the gradient by up to a quarter, or by 0.04 × 10²¹ V/m² where it is small.", "Where the asymmetry is near 1, Vzz's sign and axis say little."]}, "run_times": {"this_property": ["r²SCAN single point with electric field gradients, 2 runs (22 atoms, spin-polarised): 3.7 min (180 k-points) and 9.6 min (392 k-points) on 16 vCPUs (AMD EPYC)."]}}